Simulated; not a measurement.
{"formula": "InCrSe2", "space_group": "R3m", "property": "plasma frequency and Fermi velocity", "method": {"name": "r²SCAN", "program": "The DFT code and BoltzTraP2 26.3.1", "known_error": "In our tests on 28 metals, its plasma frequencies missed the measured ones by 13% in the median and were mostly too high, most of all in the magnets Fe and FeSn, at 1.7 and 2.6 times the measured."}, "notes": ["BoltzTraP2 interpolated the bands from 256 irreducible k-points. The sums over the Fermi surface are at 300 K, without spin–orbit coupling. The plasma frequency is Drude's, unscreened. All electrons are taken to have one mean free path λ, which isn't calculated. Correlations that make electrons heavier are left out.", "These are the figures of the magnetic order that is given, and can change much with that order.", "The remaining notes are on the crystal's structure and ground state.", "Without a U, r²SCAN can turn an insulating sulfide or selenide with moments into a metal, as r²SCAN did GaV₄S₈ in our tests, though most such metals had no gap in HSE06 either.", "r²SCAN can give a metal moments that are too large, or that the real one lacks, and can choose the wrong order."], "values": {"plasma_frequency_eV": 1.77, "rms_fermi_velocity_1e5_m_per_s": 4.39, "resistivity_times_mean_free_path_1e-16_ohm_m2": 73.6, "lowest_plasma_frequency_eV": 1.71, "highest_plasma_frequency_eV": 1.88, "resistivity_times_mean_free_path_along_best_axis_1e-16_ohm_m2": 69.4, "resistivity_times_mean_free_path_along_worst_axis_1e-16_ohm_m2": 75.8, "spin_polarisation_of_current_percent": 53}, "structure": {"cell": {"a": 3.75, "c": 22.505}, "sites": [["In", "3a", 0, 0, 0], ["Cr", "3a", 0, 0, 0.1659], ["Se", "3a", 0, 0, 0.5596], ["Se", "3a", 0, 0, 0.7707]], "relaxed_in": "r²SCAN", "starting_structure": "a calculated one from the Alexandria database"}, "ground_state": {"method": "r²SCAN", "program": "dft", "energy_above_hull_meV_per_atom": 65, "magnetic_order": "ferromagnetic"}, "notes_on_the_results": {"notes": ["The plasma frequency is 1.71 eV in the ab plane and 1.88 along c, with a root mean square of 1.77.", "The resistivity times λ is 75.8 × 10⁻¹⁶ Ω m² in the ab plane and 69.4 along c, with a harmonic mean of 73.6.", "The mean plasma frequency is 1.55 eV for the majority spin and 0.85 eV for the minority spin, which add in squares. In these sums the two spins have 0.13 and 0.02 states per eV and atom, with root-mean-square velocities of 4.08 and 6.34 × 10⁵ m/s. With one relaxation time, the current's spin polarisation is 53%, in favour of the majority spin."]}, "run_times": {"this_property": ["r²SCAN single point with band energies, 3 runs (4 atoms, 3,136 k-points, spin-polarised): from 13 s (bands at 88 k-points) to 47 s (bands at 320 k-points) on 16 vCPUs, summing to 75 s.", "BoltzTraP2, band interpolation and Boltzmann transport, 2 runs (4 atoms, 4 bands): 5 s (88 irreducible k-points) and 6 s (256 irreducible k-points) on 4 vCPUs (Intel Xeon).", "Together these used 21 vCPU-minutes."]}}